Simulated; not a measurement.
{"formula": "ZrGe2O6", "space_group": "C2/c", "property": "quasiparticle band gap", "method": {"name": "G₀W₀ from r²SCAN, without phonons or spin–orbit coupling, but for the values that name the coupling", "program": "dft", "known_error": "In our tests on 47 oxides of early transition metals, G₀W₀ from r²SCAN was nearly always too wide: by 0.3 eV on average against ten band gaps, and by 1.2 against 37 edges of absorption. With Ti, V or Cr that is probably partly because our basis is incomplete."}, "notes": ["For the gap with spin–orbit coupling, each band edge is moved as the coupling moves it in r²SCAN.", "Excitons absorb light below this gap: by some tens of meV in a covalent semiconductor, by up to several tenths of an eV in an oxide, and by 1 to 4 eV where molecular ions or separate groups, such as NO₂⁻ or VO₄³⁻, hold them.", "The DFT code gives the quasiparticle levels, and our own scripts extrapolate them in plane waves and k-points and interpolate them onto a denser mesh of k-points.", "Coordinates of k are in the reciprocal axes of the conventional cell."], "caution": "Some of these results are doubtful; see the notes after them.", "values": {"band_gap_eV": 7.08, "gap_type": "direct, or nearly so", "valence_top_at": "Γ", "conduction_bottom_at": "Γ", "least_direct_gap_eV": 7.08, "numerical_error_eV": 0.07, "quasiparticle_weight_at_valence_top": 0.78, "quasiparticle_weight_at_conduction_bottom": 0.84, "gap_between_the_same_states_in_r²SCAN_eV": 4.84, "gap_between_the_same_states_with_bare_exchange_eV": 15.1, "band_gap_with_spin_orbit_eV": 7.08, "least_direct_gap_with_spin_orbit_eV": 7.08}, "structure": {"cell": {"a": 10.239, "b": 9.358, "c": 5.659, "beta": 109.38}, "sites": [["Zr", "4e", 0, 0.1094, 0.25], ["Ge", "8f", 0.2014, 0.4182, 0.2507], ["O", "8f", 0.1159, 0.0618, 0.6303], ["O", "8f", 0.1339, 0.492, 0.9538], ["O", "8f", 0.1455, 0.2426, 0.23]], "relaxed_in": "r²SCAN", "starting_structure": "a calculated one from the Alexandria database"}, "ground_state": {"method": "r²SCAN", "program": "dft", "energy_above_hull_meV_per_atom": 69, "band_gap_eV": 4.84, "magnetic_order": "none"}, "notes_on_the_results": {"notes": ["Other k-points, in another valley or along a flat band, lie so near an edge in energy that whether the gap is direct is too close to tell. Taken at face value, the valence band is about as high at the zone-boundary point k = (1, 0, 0) as at Γ.", "In r²SCAN the valence-band top is at the zone-boundary point k = (1, 0, 0), where G₀W₀'s band is too near its own top to tell which is higher.", "On 24 k-points, with the screening and the empty bands cut off at 100 eV, G₀W₀'s gap is an unconverged 6.75 eV. Extrapolating the mesh, from 12 and 24 points, changes that by 0.00 eV. Extrapolating the basis, by runs with harder PAW files and cutoffs of up to 260 eV on a coarser mesh, and by a remainder that is fitted to higher cutoffs in small cells, changes it by +0.33 eV. The numerical error is about ±0.07 eV, mostly from the basis.", "Spin–orbit coupling changes r²SCAN's gap by under 0.02 eV."]}, "run_times": {"this_property": ["G₀W₀@r²SCAN quasiparticle energies with their ground state, 4 runs (18 atoms): from 11 s (2 k-points, 657 bands, 100 eV screening cutoff) to 52 s (2 k-points, 1,307 bands, 165 eV screening cutoff) on 4 vCPUs (AMD EPYC), summing to 2.2 min.", "G₀W₀@r²SCAN quasiparticle energies with their ground state, 2 runs (18 atoms): 17 s (24 k-points, 657 bands, 100 eV screening cutoff) and 36 s (2 k-points, 2,510 bands, 260 eV screening cutoff) on 16 vCPUs (AMD EPYC).", "r²SCAN single point with band energies (18 atoms, 36 k-points, bands at 9 k-points): 12 s on 4 vCPUs (AMD EPYC).", "r²SCAN+SOC single point with band energies (18 atoms, 36 k-points, with a search for the band edges over many further k-points): 13 s on 16 vCPUs (AMD EPYC).", "Together these used 27 vCPU-minutes."]}}